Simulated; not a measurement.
{"formula": "Ti4Mn3Cu", "space_group": "P4/mmm", "property": "electric field gradients and quadrupole couplings", "method": {"name": "r²SCAN", "program": "dft", "known_error": "In our tests on 74 crystals, none a known magnet or with a U, 83 quadrupole couplings lay typically 10% from the measured ones, but small ones can be far off, and in four salts with nearly degenerate d orbitals Fe's Mössbauer splittings were mostly 1.6 to 3 times too large."}, "notes": ["The gradients are for atoms at rest. Vzz is the tensor's principal value of largest size. A coupling is the size of eQVzz/h, for the isotope's tabulated quadrupole moment Q (Stone, IAEA, INDC(NDS)-0833, 2021). A site's number counts its element's sites in the structure's order.", "The gradients are those of the magnetic state, whose order, uneven filling of the orbitals or slight distortion can give a site a gradient or an asymmetry that the structure's symmetry forbids. Where it makes a site's atoms differ, the largest is given. An NQR line leaves out the hyperfine field of that order, which would split it.", "The remaining notes are on the crystal's structure and ground state.", "r²SCAN can give a metal moments that are too large, or that the real one lacks, and can choose the wrong order."], "caution": "The crystal's structure or ground state is in some doubt; see the notes after the results.", "structure": {"cell": {"a": 3.009, "c": 12.181}, "sites": [["Ti", "2g", 0, 0, 0.134], ["Ti", "2g", 0, 0, 0.3671], ["Mn", "1c", 0.5, 0.5, 0], ["Mn", "2h", 0.5, 0.5, 0.2538], ["Cu", "1d", 0.5, 0.5, 0.5]], "relaxed_in": "r²SCAN", "starting_structure": "a guess, made by putting other elements into another crystal's structure, and relaxing or resizing it with learned potentials"}, "values": {"sites": {"Ti1": {"Vzz_1e21_V_per_m2": 0.07, "asymmetry": 0.0, "isotope": "49Ti", "quadrupole_coupling_size_MHz": 0.388, "highest_NQR_line_MHz": 0.083}, "Ti2": {"Vzz_1e21_V_per_m2": 1.05, "asymmetry": 0.0, "isotope": "49Ti", "quadrupole_coupling_size_MHz": 6.28, "highest_NQR_line_MHz": 1.35}, "Mn1": {"Vzz_1e21_V_per_m2": -1.22, "asymmetry": 0.0, "isotope": "55Mn", "quadrupole_coupling_size_MHz": 9.76, "highest_NQR_line_MHz": 2.93}, "Mn2": {"Vzz_1e21_V_per_m2": 2.16, "asymmetry": 0.0, "isotope": "55Mn", "quadrupole_coupling_size_MHz": 17.2, "highest_NQR_line_MHz": 5.17}, "Cu": {"Vzz_1e21_V_per_m2": -3.0, "asymmetry": 0.0, "Vzz_axis": "along c", "isotope": "63Cu", "quadrupole_coupling_size_MHz": 15.9, "highest_NQR_line_MHz": 7.97}}}, "ground_state": {"method": "r²SCAN", "program": "dft", "energy_above_hull_meV_per_atom": 9, "magnetic_order": "ferrimagnetic", "kind_of_order_is_decided_in_this_method": false}, "notes_on_the_results": {"notes": ["By Löwdin's projections, Cu's d orbitals hold 9.65 electrons, and dxy + dx²−y² − (dxz + dyz)/2 − dz² is 0.00, with z along the axis of Vzz. These counts move charge from anions to cations, so they compare only between sites with like neighbours, and to about 0.03 electron. A positive imbalance makes Vzz more positive, but uneven p orbitals, which aren't counted, often outweigh it.", "At Ti1, Ti2, Mn1 and Mn2, a coarser mesh of k-points may change the gradient by up to a quarter, or by 0.04 × 10²¹ V/m² where it is small.", "The remaining notes are on the crystal's structure and ground state.", "The magnetic order is undecided, since the lowest states are too close to rank with confidence."]}, "run_times": {"this_property": ["r²SCAN single point with electric field gradients, 2 runs (8 atoms, spin-polarised): 66 s (1,734 k-points) and 92 s (3,610 k-points) on 16 vCPUs (AMD EPYC).", "r²SCAN single point (8 atoms, 768 k-points, spin-polarised): 1.8 min on 4 vCPUs (AMD EPYC).", "Together these used 49 vCPU-minutes."]}}